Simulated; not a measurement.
{"formula": "GaCr(BO3)2", "space_group": "R-3", "property": "quasiparticle band gap", "method": {"name": "G₀W₀ from r²SCAN, without phonons or spin–orbit coupling, but for the values that name the coupling", "program": "VASP 6.6.1", "known_error": "In our tests on 16 magnetic insulators of 3d metals, G₀W₀ from r²SCAN missed the measured gap, mostly an optical one, by 0.35 eV on average and by 1.1 at worst, and was usually too narrow. Our tests of G₀W₀ on magnets broadened the response by 0.4 eV, and not by 0.1 as here, and didn't use VASP's spectral method."}, "notes": ["The d orbitals of Cr are filled as in the ground state, but neither r²SCAN nor G₀W₀ has a U.", "The least direct gap is taken within one spin.", "Excitations within a partly filled d shell can absorb light far below this gap.", "VASP gives the quasiparticle levels, in the ground state's magnetic order, and our own scripts extrapolate them in k-points and basis and interpolate them between k-points.", "Coordinates of k are in the reciprocal axes of the conventional cell.", "The remaining notes are on the crystal's structure and ground state.", "r²SCAN+U can choose the wrong magnetic order, or give one to a crystal that really has none."], "caution": "Some of these results are doubtful; see the notes after them.", "structure": {"cell": {"a": 4.579, "c": 14.253}, "sites": [["Ga", "3a", 0, 0, 0], ["Cr", "3b", 0, 0, 0.5], ["B", "6c", 0, 0, 0.2505], ["O", "18f", 0.0011, 0.3011, 0.7495]], "relaxed_in": "r²SCAN+U (U = 1 eV on Cr)", "starting_structure": "a calculated one from the Alexandria database"}, "values": {"band_gap_eV": 5.18, "gap_type": "indirect, but nearly direct", "valence_top_at": "near k = (0.23, 0.17, 0.7)", "conduction_bottom_at": "near k = (0.18, 0.22, 0.56)", "least_direct_gap_eV": 5.2, "least_direct_gap_at": "near k = (0.19, 0.2, 0.7)", "numerical_error_eV": 0.08, "band_gap_with_spin_orbit_eV": 5.17, "band_gap_in_r²SCAN_eV": 3.19, "distance_between_the_two_spins'_valence_tops_eV": 1.5, "distance_between_the_two_spins'_conduction_bottoms_eV": 0.33, "quasiparticle_weight_at_valence_top": 0.74, "quasiparticle_weight_at_conduction_bottom": 0.74}, "ground_state": {"method": "r²SCAN+U", "program": "our DFT code", "energy_above_hull_meV_per_atom": 0, "band_gap_eV": 3.53, "magnetic_order": "ferromagnetic"}, "notes_on_the_results": {"notes": ["At their nearest, the two edges' k-points lie 0.11 Å⁻¹ apart.", "Both edges belong to the majority spin.", "Other k-points, in another valley or along a flat band, lie so near an edge in energy that whether the gap is direct is too close to tell.", "The valence top of the majority spin lies 1.50 eV above the other spin's, and the conduction bottom of the majority spin lies 0.33 eV below the other spin's. The two bottoms lie 0.58 eV apart in r²SCAN+U and 0.35 eV apart in r²SCAN.", "By their charge within the atoms' spheres, at the nearest k-points that were calculated, the states at the top are 62% Cr d and 27% O p, and those at the bottom 69% Cr d and 14% O p. Those at the other spin's bottom are 71% Cr d. In these runs r²SCAN's own gap is 3.19 eV. The electrons' permittivity ε∞, in the RPA on r²SCAN's orbitals, is 3.7 on the finest mesh. The quasiparticles' weights Z are 0.74 at the top and 0.74 at the bottom.", "Convergence: meshes of 8 and 16 k-points, with the screening and the empty bands cut off at 100 eV, put the two edge states 5.33 eV apart. Extrapolating the mesh changes that by 0.00 eV, and extrapolating the basis by −0.15 eV. These steps are numerical, and only their sum is G₀W₀'s gap. The basis's effect was found on a coarse mesh, with cutoffs of up to 400 eV, and carried to these states by a fit on their orbitals. The gap's numerical error is about ±0.08 eV, mostly from the basis. The error of the conduction bottoms' distance is about ±0.08 eV.", "With spin–orbit coupling and the spins along c, the gap is 5.17 eV and the two spins' conduction bottoms lie 0.33 eV apart. The shifts are those of like states in self-consistent r²SCAN+U, at the edges' k-points and others near them in energy. That run has a U of 4 eV, starts from the collinear filling of the d orbitals, and tries no other.", "The main G₀W₀ runs broaden the response by 0.1 eV, on 512 frequencies, and find the self-energy by VASP's spectral method, with their GW step on an unpatched build. Those for the basis's effect, of which only the differences are used, broaden it by 0.4 eV, on 128, with the same method and build. The numerical error has no term for either broadening, which can leave the gap too wide where the starting gap is narrow."]}, "run_times": {"this_property": ["Our DFT code, r²SCAN+U single point with band energies (10 atoms, 8×8×8 k-mesh, bands at 2 k-points, spin-polarised): 8 s on 16 vCPUs (Intel Xeon)."]}}